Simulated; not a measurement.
{"formula": "C28H22CuN4O6", "space_group": "P-1", "property": "Bader charges", "method": {"name": "r²SCAN+rVV10, with Bader's analysis of the density", "program": "our DFT code", "known_error": "In our tests on over 100 crystals, our DFT code's and VASP's mean charges of an element differed by 0.01 e in the median, and by about 0.3 e at most, in perchlorates, where our DFT code's match a calculation with all the electrons."}, "notes": ["Sites are numbered by element in the order of the structure's list, and are given only where an element's atoms differ by 0.05 e or more.", "A Bader charge is not an oxidation state: in a salt it's usually smaller, and in an alloy it also counts how the atoms share the space.", "Our own script averages the atoms' charges, and gives any maximum of the density on a bond between two like atoms of a non-metal or metalloid to those atoms.", "The remaining notes are on the crystal's structure and ground state.", "r²SCAN binds monovalent Cu in oxides too weakly against divalent Cu and the metal, by about 0.1 eV for each Cu atom in our test against measurement. So it makes Cu₂O unstable against CuO and Cu, though the real one is stable.", "Without a U, the gap in r²SCAN+rVV10 of a compound with moments on an open d shell can be several times too narrow.", "r²SCAN+rVV10 can choose the wrong magnetic order, or give one to a crystal that really has none."], "caution": "The crystal's structure or ground state is in some doubt; see the notes after the results.", "structure": {"cell": {"a": 8.15, "b": 8.172, "c": 10.934, "alpha": 69.1, "beta": 75.6, "gamma": 59.66}, "sites": [["N", "2i", 0.2719, 0.8669, 0.0346], ["N", "2i", 0.416, 0.3036, 0.9883], ["H", "2i", 0.1512, 0.3354, 0.087], ["H", "2i", 0.1544, 0.5028, 0.6604], ["H", "2i", 0.1699, 0.7774, 0.636], ["H", "2i", 0.1482, 0.5494, 0.9609], ["H", "2i", 0.2373, 0.481, 0.1121], ["H", "2i", 0.26, 0.9614, 0.1985], ["H", "2i", 0.2897, 0.6586, 0.4474], ["H", "2i", 0.3829, 0.1976, 0.2939], ["H", "2i", 0.4039, 0.5068, 0.2656], ["H", "2i", 0.4089, 0.7123, 0.8867], ["H", "2i", 0.3476, 0.2475, 0.8353], ["Cu", "1a", 0, 0, 0], ["C", "2i", 0.1237, 0.1717, 0.7207], ["C", "2i", 0.1213, 0.9817, 0.7347], ["C", "2i", 0.1762, 0.9107, 0.6267], ["C", "2i", 0.1971, 0.2663, 0.5946], ["C", "2i", 0.207, 0.4381, 0.5789], ["C", "2i", 0.2262, 0.4243, 0.0401], ["C", "2i", 0.2471, 1.0008, 0.5026], ["C", "2i", 0.2597, 0.1819, 0.4898], ["C", "2i", 0.2812, 0.5248, 0.4605], ["C", "2i", 0.3337, 0.2686, 0.372], ["C", "2i", 0.3474, 0.881, 0.1275], ["C", "2i", 0.3451, 0.4387, 0.3575], ["C", "2i", 0.4183, 0.7547, 0.9664], ["C", "2i", 0.4583, 0.2244, 0.8861], ["O", "2i", 0.0675, 0.2395, 0.8157], ["O", "2i", 0.0688, 0.8943, 0.8482], ["O", "2i", 0.2996, 0.9333, 0.4069]], "relaxed_in": "r²SCAN+rVV10", "starting_structure": "a measured one from the Crystallography Open Database"}, "values": {"mean_charges_e": {"N": -1.32, "H": 0.09, "Cu": 1.22, "C": 0.33, "O": -1.19}, "charges_of_unlike_sites_e": {"N1": -1.29, "N2": -1.35, "H1": 0.06, "H2": 0.06, "H3": 0.05, "H4": 0.09, "H5": 0.08, "H6": 0.15, "H7": 0.13, "H8": 0.07, "H9": 0.05, "H10": 0.12, "H11": 0.14, "C1": 0.95, "C2": 0.74, "C3": -0.05, "C4": -0.02, "C5": -0.03, "C6": 0.32, "C7": 0.97, "C8": -0.04, "C9": -0.03, "C10": -0.03, "C11": 0.44, "C12": -0.04, "C13": 1.06, "C14": 0.35}, "mean_basin_volumes_Å3": {"N": 12.3, "H": 6.3, "Cu": 10.0, "C": 9.9, "O": 16.7}}, "ground_state": {"method": "r²SCAN+rVV10", "program": "our DFT code", "energy_above_hull_meV_per_atom": 240, "magnetic_order": "ferromagnetic", "kind_of_order_is_decided_in_this_method": false}, "notes_on_the_results": {"notes": ["The remaining notes are on the crystal's structure and ground state.", "The crystal's relaxation moved far from the starting structure.", "Its volume ends 6% smaller than in the measured structure from which it began. The calculation leaves out thermal and zero-point expansion.", "The magnetic order is undecided, since the lowest states are too close to rank with confidence. The spins lie 8.1 Å or more apart and hardly couple, so they would be paramagnetic at all but the lowest temperatures."]}, "run_times": {"this_property": ["Our DFT code, r²SCAN+rVV10 single point with Bader charges (61 atoms, 80 k-points, spin-polarised): 2.4 min on 16 vCPUs (AMD EPYC)."]}}